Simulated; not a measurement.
{"formula": "TiNb3(PO4)6", "space_group": "P1", "property": "effective masses", "method": {"name": "r²SCAN+U without spin–orbit coupling or phonons, as the bare bands' conductivity masses, averaged over each edge's carriers at 300 K", "program": "The DFT code and BoltzTraP2 26.3.1"}, "notes": ["A carrier's mass is the harmonic mean over directions.", "The distance to the next band is the least at one k-point, among the states within 0.1 eV of the edge.", "A density-of-states mass is that of one band with both spins which would hold as many carriers.", "The moments are held in their order, which a real crystal may have lost at 300 K. Another order, even of nearly the same energy, can halve or double a heavy mass.", "Values are capped at 50 mₑ. A heavier mass is only rough, and the interpolation's noise can make it far too light.", "These masses can depend strongly on the U, and with the same U two codes differed by a quarter in one of our tests. Real carriers in such a crystal may hop as small polarons, which are left out.", "Coordinates of k are in the reciprocal axes of the conventional cell.", "The remaining notes are on the crystal's structure and ground state.", "r²SCAN+U can choose the wrong magnetic order, or give one to a crystal that really has none.", "A U can give moments to a compound with one d electron that really has none, as it does the metal SrVO₃, and VO₂, whose ions really pair.", "With a U, an order of the d orbitals can distort a crystal far more than it really does."], "caution": "Some of these results are doubtful; see the notes after them.", "values": {"electron_mass_mₑ": 7.3, "electron_masses_by_direction_mₑ": {"at 15° from [01−1]": 6.7, "at 20° from a": 6.9, "at 14° from [111]": 8.5}, "electron_density_of_states_mass_mₑ": 6.8, "effective_density_of_conduction_states_at_300_K_per_cm3": 4.5e+20, "conduction_bottom_at": "zone-boundary point k = (0, 0, 0.5)", "distance_to_the_next_conduction_band_of_its_spin_eV": 0.01, "distance_to_the_conduction_bottom_of_the_other_spin_eV": 0.03, "hole_mass_mₑ": "over 50", "hole_masses_by_direction_mₑ": {"at 5° from [11−1]": "over 50", "at 6° from [111]": "over 50", "at 19° from [1−10]": "over 50"}, "hole_density_of_states_mass_mₑ": 14, "effective_density_of_valence_states_at_300_K_per_cm3": 1.3e+21, "valence_top_at": "zone-boundary point k = (0, 0.5, 0)", "distance_to_the_next_valence_band_of_its_spin_eV": "over 3", "distance_to_the_valence_top_of_the_other_spin_eV": "over 3"}, "structure": {"cell": {"a": 8.689, "b": 8.691, "c": 8.935, "alpha": 90.18, "beta": 118.84, "gamma": 119.96}, "sites": [["Ti", "1a", 0, 0, 0], ["Nb", "1a", 0.0007, 0.4995, 0.5004], ["Nb", "1a", 0.5672, 0.2827, 0.8495], ["Nb", "1a", 0.5671, 0.7831, 0.3467], ["P", "1a", 0.0655, 0.3917, 0.1705], ["P", "1a", 0.0666, 0.1738, 0.6781], ["P", "1a", 0.501, 0.1083, 0.1744], ["P", "1a", 0.5065, 0.8905, 0.68], ["P", "1a", 0.7842, 0.6737, 0.1732], ["P", "1a", 0.7879, 0.6135, 0.6785], ["O", "1a", 0.0555, 0.156, 0.8387], ["O", "1a", 0.0557, 0.2159, 0.1465], ["O", "1a", 0.0695, 0.435, 0.3397], ["O", "1a", 0.0875, 0.3554, 0.6433], ["O", "1a", 0.2657, 0.1907, 0.7055], ["O", "1a", 0.273, 0.5623, 0.1993], ["O", "1a", 0.2881, 0.729, 0.6408], ["O", "1a", 0.3135, 0.0942, 0.153], ["O", "1a", 0.4929, 0.9282, 0.1988], ["O", "1a", 0.5048, 0.8598, 0.5091], ["O", "1a", 0.5156, 0.0722, 0.7059], ["O", "1a", 0.52, 0.1382, 0.0121], ["O", "1a", 0.6324, 0.4949, 0.0089], ["O", "1a", 0.633, 0.4408, 0.7042], ["O", "1a", 0.6384, 0.7088, 0.1977], ["O", "1a", 0.6502, 0.6402, 0.506], ["O", "1a", 0.6815, 0.8971, 0.8434], ["O", "1a", 0.7101, 0.2699, 0.3454], ["O", "1a", 0.869, 0.0072, 0.5054], ["O", "1a", 0.8765, 0.3808, 0.0071], ["O", "1a", 0.902, 0.6305, 0.3422], ["O", "1a", 0.9188, 0.5617, 0.6473], ["O", "1a", 0.9377, 0.7848, 0.8403], ["O", "1a", 0.9415, 0.8386, 0.1546]], "relaxed_in": "r²SCAN+U (U = 1.4 eV on Ti)", "starting_structure": "a calculated one from the Materials Project"}, "ground_state": {"method": "r²SCAN+U", "program": "dft", "energy_above_hull_meV_per_atom": 0, "magnetic_order": "ferromagnetic", "kind_of_order_is_decided_in_this_method": false}, "notes_on_the_results": {"notes": ["Holes, whose edge lies at the zone-boundary point k = (0, 0.5, 0): 110 mₑ at 5° from [11−1], 240 at 6° from [111] and 610 at 19° from [1−10], with a harmonic mean of 200. Their density-of-states mass, that of one band with both spins which would hold as many carriers as all their valleys do, is 13.6 mₑ. At the edge's own wavevector, the next band of its spin lies 3.11 eV lower. Among the states within 0.1 eV of the edge, that vertical distance falls to about 3.03 eV. The other spin's edge lies about 3.05 eV lower.", "HSE06 puts the valence top at zone-boundary point k = (0.5, 0, 0), so the holes' masses may differ from these.", "The gap of these bands, 0.44 eV, is well under HSE06's, 1.18, but HSE06 can overstate the gaps of such compounds, so either may be the nearer.", "The real crystal may be a metal, without these band edges.", "The remaining notes are on the crystal's structure and ground state.", "The crystal's structure is within 0.1 Å of space group R3.", "The crystal's relaxation began in space group R3 with 34 atoms in the primitive cell, and didn't keep that symmetry.", "The magnetic order is undecided, since the lowest states are too close to rank with confidence. The spins lie 8.7 Å or more apart and hardly couple, so they would be paramagnetic at all but the lowest temperatures."], "on_the_method": {"known_error": "We have no test on magnets or on bands as narrow as its electrons' and holes', whose masses depend strongly on the functional and the U, and whose real carriers often hop as small polarons."}}, "run_times": {"this_property": ["r²SCAN+U single point with band energies, 5 runs (34 atoms, 108 k-points, spin-polarised): from 2.1 min (bands at 63 k-points) to 6.1 min (bands at 320 k-points) on 16 vCPUs (AMD EPYC), summing to 21 min.", "BoltzTraP2, band interpolation and Boltzmann transport (34 atoms, 13 bands, 594 irreducible k-points): 10 s on 4 vCPUs (AMD EPYC).", "Together these used 5.7 vCPU-hours."]}}